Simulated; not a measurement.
{"what": "The least recoil energy that knocks SiF₃ off a surface, as in sputtering and in the ion step of plasma atomic layer etching", "surface": "Si(111), with one H on each top Si atom, then modified (added HF: 3 in the cell, or 2.6 per nm²)", "kick": "It's given to the group SiF₃, led by its Si, along the outward normal. All its atoms get the same velocity, whereas a real collision usually hits one. Of a recoil of the Si alone, only 33% would be the motion of the group as a whole, so its threshold could be quite different.", "series": "Other records change the material, its ending, the modifier, its coverage, the kicked atoms or the angle.", "method": "Born–Oppenheimer molecular dynamics in plane-wave PAW DFT, with r²SCAN in VASP, a cutoff of 400 eV and no dipole correction. It has a shifted 2×2 mesh, Gaussian smearing of 0.08 eV, whose free energy it follows, and the PAW files F, H and Si.", "search": "The kicked atoms are given one common velocity, and the rest start still, at 0 K. Velocity Verlet moves them on VASP's forces, with no thermostat and a time step that keeps each move under about 0.1 Å. As bonds stretch, the electrons are solved again from spin-polarised starts, and a lower state is taken. A trial near the threshold then goes back to about where that state became the lower. The energy that it still gains is added to the outward motion of the kicked atoms and their ligands. A trial ends once the leading atom has turned back, or has come clear, with whatever it carries, by 2.5 Å more than the covalent radii's sum and at least 4 Å, or by 0.8 Å less once it's over the whole slab and pulled by under 0.2 eV/Å. One that does neither in 1.6 ps or 700 steps, or that nears the slab's next image, counts as not leaving. One that is clear counts as leaving if it has energy to spare. That is its kinetic energy along the normal, less the binding that remains and the numerical drift of the total energy, of which a hot molecule, or one with atoms that weren't kicked, is charged only its rise's share. The binding comes from the slab and the fragment calculated apart, each neutral and as it stands. Kicks are tried until one that takes it off and one that doesn't lie within 6%. That assumes that a stronger kick never does less, which can fail where the atom runs into others or can take them with it. Where that seemed likely, a weaker kick was tried too.", "limits": "This is one site and one direction, and counts only the first flight. What leaves is taken to be neutral, and the electrons stay in their lowest state that was found. Their total spin is free to change, which a real flight may be too quick for, and would then cost more. There are no vibrations, which would spread the threshold, and no spin–orbit coupling, which would lower it for a heavy open-shell atom. It isn't the ion energy at which sputtering begins, since an ion passes on only part of its energy, and that has to be turned outwards.", "check_against_measurements": "Three thresholds in r²SCAN were checked against electron-beam damage. A threshold's largest part is the energy to free an atom, which was checked by 24 elements' cohesive energies, without zero-point or spin–orbit terms. In r²SCAN those are a mean of 0.36 eV (6%) off, and the differences between elements 0.51 eV (25%), of which 94% have the right sign. The three thresholds meet the marks that were set beforehand, but those differences miss theirs, of 20%, so a comparison between elemental solids is rough. Si's own cohesive energy is 4.67 eV, 0.2% over its sublimation enthalpy at 298 K (CODATA, 1989). Its bonds to other elements weren't checked.", "slab": "F₃H₂₁Si₅₄, over 115 Å². The slab was cut from the bulk crystal, with 3 bilayers and an H-capped back. The lowest bilayer and its H are held. The modified layer is the lowest, in r²SCAN+rVV10 in our DFT code, of those that learned potentials proposed after 7,464 trial structures. A plasma leaves a layer that is less ordered, and often thicker. Its lattice is r²SCAN+rVV10's, from our DFT code. Its free atoms were relaxed in r²SCAN in VASP, to a largest force of 0.04 eV/Å.", "threshold_in_r²SCAN": {"eV": 5.32, "between_eV": [5.246, 5.535], "found": "where the spare energy vanishes, by interpolation", "the_Si_leaves_just_above_it_as": "SiF₃", "ratio_to_the_frozen_removal_energy": 1.64}, "the_kicked_atoms": {"about": "In r²SCAN, before the kick. Bonds are judged by distance, up to 1.25 times the covalent radii's sum, but none is counted between a compound's cations, and only one for an H on a non-metal. Bader's charges scatter by about 0.1 e between like atoms, and divide a bond between the host's own atoms unreliably.", "kicked_mass_Da": 85.1, "depth_of_the_Si_under_the_highest_atom_Å": 0.65, "bonds_to_the_rest_Å": {"Si–Si": [2.32]}, "bonds_within_the_group_Å": {"Si–F": [1.59, 1.59, 1.59]}, "Bader_charges_e": {"the_kicked_Si": 2.08, "the_whole_group": -0.44, "mean_of_the_atoms_that_hold_it": {"Si": 0.86}}, "the_slab's_gap_on_these_k_points_eV": 1.56}, "frozen_removal_energy": {"about": "The energy to take the kicked atoms far away with every atom frozen, theirs and the slab's, as single points on the r²SCAN structure. The slab and the free atoms are each neutral, and each the lowest that a few starting spins led to. The other methods start from r²SCAN's electronic states, and only rVV10 has long-range dispersion. Nothing relaxes, so it's more than a desorption energy.", "eV": {"r²SCAN": 3.25, "r²SCAN+rVV10": 3.43, "PBEsol": 3.33, "RPBE": 2.88, "HSE06": 3.23}, "the_methods": "agree that it costs energy", "spread_eV": 0.55, "spread_%_of_r²SCAN's": 16.8, "moments_in_r²SCAN_μB": {"free SiF₃": 1, "the slab that is left": 1.0}}, "trials_in_r²SCAN": [{"kick_eV": 4.853, "outcome": "the Si turned back", "after_fs": 177, "steps_calculated": 118, "highest_rise_of_the_group's_centre_Å": 2.46, "drift_of_the_total_energy_%_of_the_kick": 1.6}, {"kick_eV": 5.246, "outcome": "SiF₃ comes clear, but would fall back", "after_fs": 169, "steps_calculated": 117, "highest_rise_of_the_group's_centre_Å": 2.85, "kinetic_energy_along_the_normal_eV": 0.08, "binding_that_remains_eV": 0.16, "spare_eV": -0.15, "gained_by_changes_of_spin_state_eV": 0.04, "drift_of_the_total_energy_%_of_the_kick": 1.3}, {"kick_eV": 5.535, "outcome": "SiF₃ leaves", "after_fs": 136, "steps_calculated": 111, "highest_rise_of_the_group's_centre_Å": 2.95, "kinetic_energy_along_the_normal_eV": 0.67, "binding_that_remains_eV": 0.14, "spare_eV": 0.46, "gained_by_changes_of_spin_state_eV": 0.04, "drift_of_the_total_energy_%_of_the_kick": 1.2}, {"kick_eV": 6.066, "outcome": "SiF₃ leaves", "after_fs": 111, "steps_calculated": 82, "highest_rise_of_the_group's_centre_Å": 2.89, "kinetic_energy_along_the_normal_eV": 1.57, "binding_that_remains_eV": 0.11, "spare_eV": 1.39, "gained_by_changes_of_spin_state_eV": 0.02, "drift_of_the_total_energy_%_of_the_kick": 1.2}], "the_slowest_flight_that_left": {"about": "In r²SCAN, after the kick of 5.535 eV. The rise, the kinetic energy and the pull are along the normal, for the centre of mass of the kicked atoms with any ligands that hung on them, less any that have broken away. Their moment is that within the PAW spheres, which hold only part of it.", "columns": ["fs", "rise_Å", "kinetic_energy_eV", "the_cell's_potential_energy_eV", "pull_back_eV_per_Å", "moment_μB"], "rows": [[14.8, 0.51, 4.79, 0.67, 2.15, 0.0], [31.3, 1.02, 3.65, 1.54, 2.31, 0.0], [50.8, 1.53, 2.55, 2.39, 1.96, 0.0], [73.3, 2.02, 1.63, 3.24, 1.63, 0.0], [103.3, 2.52, 0.93, 4.24, 0.81, 0.34]], "hardest_pull_eV_per_Å": 2.31, "at_a_rise_of_Å": 1.02, "as_SiF₃_comes_clear": {"angle_from_the_normal_deg": 9, "kinetic_energy_of_its_sideways_motion_eV": 0.02, "kinetic_energy_of_its_rotation_and_vibration_eV": 0.05, "kinetic_energy_of_the_slab_eV": 0.38, "largest_move_of_an_atom_of_the_slab_Å": 2.0}}, "tests_of_the_method": {"The frozen removal energy in r²SCAN on a Γ-centred 3×3 mesh": {"eV": 3.25, "difference_eV": 0.0, "difference_%": 0.0}}, "structure": {"about": "In Å, with atoms counted from 0.", "cell": [[11.531, 0.0, 0.0], [-5.766, 9.986, 0.0], [0.0, 0.0, 25.6]], "symbols": ["Si", "Si", "Si", "Si", "Si", "Si", "Si", "Si", "Si", "Si", "Si", "Si", "Si", "Si", "Si", "Si", "Si", "Si", "H", "H", "H", "H", "H", "H", "H", "H", "H", "Si", "Si", "Si", "Si", "Si", "Si", "Si", "Si", "Si", "Si", "Si", "Si", "Si", "Si", "Si", "Si", "Si", "Si", "Si", "Si", "Si", "Si", "Si", "Si", "Si", "Si", "H", "H", "H", "H", "F", "F", "H", "F", "Si", "Si", "Si", "Si", "Si", "Si", "Si", "Si", "Si", "Si", "H", "H", "H", "H", "H", "H", "H"], "positions": [[1.922, 7.767, 3.496], [5.766, 1.11, 3.496], [3.844, 4.438, 3.496], [5.766, 7.767, 3.496], [9.609, 1.11, 3.496], [7.687, 4.438, 3.496], [-1.922, 7.767, 3.496], [1.922, 1.11, 3.496], [0.0, 4.438, 3.496], [0.0, 6.658, 4.28], [3.844, 0.0, 4.28], [1.922, 3.329, 4.28], [3.844, 6.658, 4.28], [7.687, 0.0, 4.28], [5.766, 3.329, 4.28], [-3.844, 6.658, 4.28], [0.0, 0.0, 4.28], [-1.922, 3.329, 4.28], [1.922, 7.767, 2.0], [5.766, 1.11, 2.0], [3.844, 4.438, 2.0], [5.766, 7.767, 2.0], [9.609, 1.11, 2.0], [7.687, 4.438, 2.0], [-1.922, 7.767, 2.0], [1.922, 1.11, 2.0], [0.0, 4.438, 2.0], [3.836, 6.654, 6.63], [7.684, -0.002, 6.636], [5.762, 3.327, 6.638], [-3.844, 6.653, 6.624], [-5.769, 9.987, 6.623], [-1.921, 3.328, 6.64], [-0.002, 6.654, 6.631], [3.863, 0.011, 6.608], [1.919, 3.328, 6.631], [1.918, 5.544, 7.425], [-0.009, 8.87, 7.421], [3.834, 2.213, 7.424], [5.763, 5.554, 7.415], [3.847, 8.872, 7.414], [7.686, 2.217, 7.426], [-1.927, 5.555, 7.422], [-3.821, 8.889, 7.341], [0.006, 2.209, 7.422], [5.753, 5.512, 9.765], [3.81, 8.883, 9.764], [7.68, 2.215, 9.778], [-5.952, 7.657, 10.658], [-0.012, 8.881, 9.772], [3.841, 2.206, 9.774], [5.76, 1.105, 10.55], [5.404, 7.562, 12.972], [-2.86, 8.303, 11.182], [5.76, 1.104, 12.043], [-3.755, 8.928, 8.828], [-4.686, 8.381, 10.466], [-4.902, 6.786, 13.622], [5.409, 9.013, 13.619], [7.682, 9.999, 11.152], [4.091, 6.838, 13.492], [-1.938, 5.545, 9.772], [-0.011, 2.206, 9.772], [1.905, 5.538, 9.778], [3.839, 4.418, 10.514], [1.904, 7.773, 10.512], [7.683, 4.432, 10.55], [9.602, 1.107, 10.55], [-0.032, 4.419, 10.507], [-1.612, 7.581, 10.87], [1.913, 1.46, 10.865], [-0.985, 7.223, 12.174], [3.864, 4.407, 12.005], [9.602, 1.099, 12.042], [7.675, 4.433, 12.041], [1.917, 2.16, 12.18], [-0.044, 4.411, 11.999], [1.904, 7.803, 12.003]], "held_atoms": [0, 1, 2, 3, 4, 5, 6, 7, 8, 9, 10, 11, 12, 13, 14, 15, 16, 17, 18, 19, 20, 21, 22, 23, 24, 25, 26], "kicked_atoms": [52, 57, 58, 60], "direction_of_the_kick": [0, 0, 1], "moves_of_over_0.2_Å_by_the_end_of_the_trial_at_5.535_eV": {"Si 39": [0.01, 0.11, 0.38], "Si 40": [0.1, -0.05, 0.38], "Si 45": [0.03, 0.17, 0.58], "Si 46": [0.16, -0.06, 0.59], "Si 48": [-0.23, -0.13, 1.11], "Si 52": [-0.17, -0.1, 2.95], "H 53": [-0.13, 0.01, -0.34], "H 56": [-0.34, -0.18, 1.96], "F 57": [-0.08, -0.04, 2.79], "F 58": [-0.07, -0.05, 2.78], "H 59": [-0.06, -0.09, -0.29], "F 60": [-0.02, 0.0, 3.29], "H 71": [-0.27, 0.13, 0.0], "H 72": [-0.3, -0.1, 0.13], "H 73": [0.04, 0.33, 0.13], "H 74": [0.31, -0.12, 0.13], "H 75": [-0.03, -0.26, -0.01], "H 77": [-0.24, -0.22, 0.13]}}, "run_times": ["r²SCAN relaxation in VASP (78 atoms): 417 s on 32 vCPUs (AMD EPYC).", "single point in VASP (r²SCAN), 7 runs (74 to 78 atoms): 92 to 272 s each on 32 vCPUs (AMD EPYC, Intel Xeon).", "single points of a free atom or molecule in VASP, in several spin states (r²SCAN), 4 runs (4 atoms): 49 to 131 s each on 16 vCPUs (AMD EPYC, Intel Xeon).", "a leg of a r²SCAN trajectory in VASP, 6 runs (78 atoms): 501 to 4,553 s each on 32 vCPUs (AMD EPYC, Intel Xeon).", "single points in VASP (r²SCAN, r²SCAN+rVV10, PBEsol, RPBE), 2 runs (74 to 78 atoms): 142 to 298 s each on 32 vCPUs (AMD EPYC).", "single points of a free atom or molecule in VASP, in several spin states (r²SCAN, r²SCAN+rVV10, PBEsol, RPBE) (4 atoms): 81 s on 16 vCPUs (AMD EPYC).", "r²SCAN single point in VASP, with Bader's charges by critic2 (78 atoms): 123 s on 32 vCPUs (Intel Xeon).", "single points in VASP (r²SCAN, HSE06), 2 runs (74 to 78 atoms): 759 to 926 s each on 32 vCPUs (AMD EPYC, Intel Xeon).", "single points of a free atom or molecule in VASP, in several spin states (r²SCAN, HSE06) (4 atoms): 85 s on 16 vCPUs (AMD EPYC)."]}